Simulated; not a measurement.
{"formula": "Hf4CoGa3", "space_group": "Pmm2", "property": "plasma frequency and Fermi velocity", "method": {"name": "r²SCAN", "program": "The DFT code and BoltzTraP2 26.3.1", "known_error": "In our tests on 28 metals, its plasma frequencies missed the measured ones by 13% in the median and were mostly too high, most of all in the magnets Fe and FeSn, at 1.7 and 2.6 times the measured."}, "notes": ["BoltzTraP2 interpolated the bands from 880 irreducible k-points. The sums over the Fermi surface are at 300 K, without spin–orbit coupling. The plasma frequency is Drude's, unscreened. All electrons are taken to have one mean free path λ, which isn't calculated. Correlations that make electrons heavier are left out.", "These are the figures of the magnetic order that is given, and can change much with that order.", "The remaining notes are on the crystal's structure and ground state.", "r²SCAN puts the magnetic metals Cr, Fe and Co too low in energy beside many of their compounds, so one that has been made can seem unstable, most of all where that element is among its competing phases."], "caution": "The crystal's structure or ground state is in some doubt; see the notes after the results.", "values": {"plasma_frequency_eV": 2.52, "rms_fermi_velocity_1e5_m_per_s": 2.89, "resistivity_times_mean_free_path_1e-16_ohm_m2": 24.4, "lowest_plasma_frequency_eV": 1.7, "highest_plasma_frequency_eV": 3.26, "resistivity_times_mean_free_path_along_best_axis_1e-16_ohm_m2": 14.8, "resistivity_times_mean_free_path_along_worst_axis_1e-16_ohm_m2": 45.9}, "structure": {"cell": {"a": 3.707, "b": 3.842, "c": 10.065}, "sites": [["Hf", "1a", 0, 0, 0], ["Hf", "1b", 0, 0.5, 0.3058], ["Hf", "1c", 0.5, 0, 0.5149], ["Hf", "1d", 0.5, 0.5, 0.7955], ["Co", "1a", 0, 0, 0.7434], ["Ga", "1b", 0, 0.5, 0.5808], ["Ga", "1c", 0.5, 0, 0.2358], ["Ga", "1d", 0.5, 0.5, 0.0777]], "relaxed_in": "r²SCAN", "starting_structure": "a calculated one from the Alexandria database"}, "ground_state": {"method": "r²SCAN", "program": "dft", "energy_above_hull_meV_per_atom": 71, "magnetic_order": "antiferromagnetic"}, "notes_on_the_results": {"notes": ["The plasma frequency is 3.26 eV along a, 2.35 along b and 1.70 along c, with a root mean square of 2.52. On their own k-mesh, these sums have 0.52 states per eV and atom at the Fermi level.", "The resistivity times λ is 14.8 × 10⁻¹⁶ Ω m² along a, 29.8 along b and 45.9 along c, with a harmonic mean of 24.4.", "The remaining notes are on the crystal's structure and ground state.", "Only some starts reach its moments, and DFT often gives such a metal moments that the real one lacks, so this one's may not be real."]}, "run_times": {"this_property": ["r²SCAN single point with band energies, 8 runs (16 atoms, 320 k-points, spin-polarised): from 90 s (bands at 54 k-points) to 4.4 min (bands at 320 k-points) on 16 vCPUs (AMD EPYC), summing to 26 min.", "BoltzTraP2, band interpolation and Boltzmann transport, 4 runs (16 atoms, 22 bands): from 4 s (54 irreducible k-points) to 7 s (880 irreducible k-points) on 4 vCPUs (AMD EPYC), summing to 19 s.", "Together these used 6.8 vCPU-hours."]}}